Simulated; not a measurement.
{"formula": "Ba2CuGe2O7", "space_group": "P-42_1m", "property": "Raman spectrum", "method": {"name": "harmonic modes at Γ, from force constants by displacements in r²SCAN, and Born charges and Raman tensors by perturbation theory in PBEsol, with Placzek's formula for a powder's areas at 532 nm and 300 K, off resonance", "program": "The DFT code, with our own scripts for the modes, their symmetries and their areas", "known_error": "In our tests on 11 magnets with a gap, ten of them with a U, half of 62 measured Raman lines were met within 1.2%, and nine in ten within 3.8%."}, "notes": ["Strongest means of largest area. Widths aren't calculated, and a narrow line may stand taller.", "At third order the DFT code takes a magnet only in a GGA without a U, whose gap is usually far too narrow, and the response may then be several times too large. So the lines' areas, the permittivity and any longitudinal frequency are unsettled, and nothing that rests on them counts as a value.", "Only a few kinds of bond are examined in naming a mode's motion, so it may also stretch others.", "Scattering by magnons is left out.", "The remaining notes are on the crystal's structure and ground state.", "r²SCAN can choose the wrong magnetic order, or give one to a crystal that really has none."], "caution": "Some of these results are doubtful; see the notes after them.", "values": {"lines_allowed_by_symmetry": 45, "strongest_line_cm-1": null, "strongest_line_percent_of_area": null, "strongest_line_efficiency_1e-9_per_cm_per_sr": null, "total_efficiency_1e-9_per_cm_per_sr": null, "lines": [{"frequency_cm-1": 51, "symmetry": "B1", "area_percent_of_strongest": null, "kinetic_energy_and_motion": "Ba 91%"}, {"frequency_cm-1": 52, "symmetry": "E", "area_percent_of_strongest": null, "kinetic_energy_and_motion": "Ba 46%, O 38%"}, {"frequency_cm-1": 81, "symmetry": "E", "area_percent_of_strongest": null, "kinetic_energy_and_motion": "Ba 64%, Ge 17%"}, {"frequency_cm-1": 88, "symmetry": "B1", "area_percent_of_strongest": null, "kinetic_energy_and_motion": "Cu 86%"}, {"frequency_cm-1": 90, "symmetry": "A1", "area_percent_of_strongest": null, "kinetic_energy_and_motion": "Ba 99%"}, {"frequency_cm-1": 99, "symmetry": "B2", "area_percent_of_strongest": null, "kinetic_energy_and_motion": "Cu 80%"}, {"frequency_cm-1": 100, "symmetry": "E", "area_percent_of_strongest": null, "kinetic_energy_and_motion": "Ba 58%, O 21%"}, {"frequency_cm-1": 101, "symmetry": "A1", "area_percent_of_strongest": null, "kinetic_energy_and_motion": "Ba 83%"}, {"frequency_cm-1": 117, "symmetry": "E", "area_percent_of_strongest": null, "kinetic_energy_and_motion": "Ge 39%, Ba 35%"}, {"frequency_cm-1": 126, "symmetry": "B1", "area_percent_of_strongest": null, "kinetic_energy_and_motion": "O 55%, Ge 42%; turns Ge₂O₇ groups"}, {"frequency_cm-1": 136, "symmetry": "A1", "area_percent_of_strongest": null, "kinetic_energy_and_motion": "Ge 57%, O 38%; shifts Ge₂O₇ groups"}, {"frequency_cm-1": 137, "symmetry": "E", "area_percent_of_strongest": null, "kinetic_energy_and_motion": "O 53%, Ba 26%, Ge 17%"}, {"frequency_cm-1": 138, "symmetry": "B2", "area_percent_of_strongest": null, "kinetic_energy_and_motion": "Ba 48%, O 26%, Ge 25%"}, {"frequency_cm-1": 147, "symmetry": "E", "area_percent_of_strongest": null, "kinetic_energy_and_motion": "Ge 50%, O 35%; turns Ge₂O₇ groups"}, {"frequency_cm-1": 150, "symmetry": "B2", "area_percent_of_strongest": null, "kinetic_energy_and_motion": "Ba 89%"}, {"frequency_cm-1": 186, "symmetry": "E", "area_percent_of_strongest": null, "kinetic_energy_and_motion": "O 46%, Cu 34%, Ge 15%"}, {"frequency_cm-1": 198, "symmetry": "A1", "area_percent_of_strongest": null, "kinetic_energy_and_motion": "O 60%, Ge 31%; bends Ge₂O₇ groups"}, {"frequency_cm-1": 215, "symmetry": "E", "area_percent_of_strongest": null, "kinetic_energy_and_motion": "Cu 59%, O 32%"}, {"frequency_cm-1": 220, "symmetry": "A1", "area_percent_of_strongest": null, "kinetic_energy_and_motion": "O 87%; bends Ge₂O₇ groups"}, {"frequency_cm-1": 225, "symmetry": "B2", "area_percent_of_strongest": null, "kinetic_energy_and_motion": "Ge 56%, O 43%; bends Ge₂O₇ groups"}, {"frequency_cm-1": 230, "symmetry": "B1", "area_percent_of_strongest": null, "kinetic_energy_and_motion": "O 99%; bends Ge₂O₇ groups"}, {"frequency_cm-1": 253, "symmetry": "E", "area_percent_of_strongest": null, "kinetic_energy_and_motion": "O 88%; bends Ge₂O₇ groups"}, {"frequency_cm-1": 268, "symmetry": "E", "area_percent_of_strongest": null, "kinetic_energy_and_motion": "O 73%, Cu 23%; bends Ge₂O₇ groups"}, {"frequency_cm-1": 276, "symmetry": "B2", "area_percent_of_strongest": null, "kinetic_energy_and_motion": "O 90%; bends Ge₂O₇ groups"}, {"frequency_cm-1": 303, "symmetry": "B1", "area_percent_of_strongest": null, "kinetic_energy_and_motion": "O 59%, Ge 39%; bends Ge₂O₇ groups"}, {"frequency_cm-1": 307, "symmetry": "E", "area_percent_of_strongest": null, "kinetic_energy_and_motion": "O 79%, Ge 20%; bends Ge₂O₇ groups"}, {"frequency_cm-1": 314, "symmetry": "B1", "area_percent_of_strongest": null, "kinetic_energy_and_motion": "O 94%; bends Ge₂O₇ groups"}, {"frequency_cm-1": 361, "symmetry": "E", "area_percent_of_strongest": null, "kinetic_energy_and_motion": "O 88%; stretches Cu–O"}, {"frequency_cm-1": 362, "symmetry": "A1", "area_percent_of_strongest": null, "kinetic_energy_and_motion": "O 69%, Ge 30%; bends Ge₂O₇ groups"}, {"frequency_cm-1": 382, "symmetry": "B2", "area_percent_of_strongest": null, "kinetic_energy_and_motion": "O 90%; bends Ge₂O₇ groups"}, {"frequency_cm-1": 390, "symmetry": "E", "area_percent_of_strongest": null, "kinetic_energy_and_motion": "O 75%, Ge 17%; bends Ge₂O₇ groups"}, {"frequency_cm-1": 425, "symmetry": "A1", "area_percent_of_strongest": null, "kinetic_energy_and_motion": "O 81%, Ge 19%; bends Ge₂O₇ groups"}, {"frequency_cm-1": 437, "symmetry": "B2", "area_percent_of_strongest": null, "kinetic_energy_and_motion": "O 77%, Ge 22%; bends Ge₂O₇ groups"}, {"frequency_cm-1": 444, "symmetry": "E", "area_percent_of_strongest": null, "kinetic_energy_and_motion": "O 77%; bends Ge₂O₇ groups"}, {"frequency_cm-1": 480, "symmetry": "B2", "area_percent_of_strongest": null, "kinetic_energy_and_motion": "O 73%, Ge 27%; stretches Ge–O symmetrically"}, {"frequency_cm-1": 487, "symmetry": "A1", "area_percent_of_strongest": null, "kinetic_energy_and_motion": "O 77%, Ge 23%; stretches Ge–O symmetrically"}, {"frequency_cm-1": 695, "symmetry": "E", "area_percent_of_strongest": null, "kinetic_energy_and_motion": "O 90%; stretches Ge–O"}, {"frequency_cm-1": 697, "symmetry": "E", "area_percent_of_strongest": null, "kinetic_energy_and_motion": "O 81%, Ge 19%; stretches Ge–O antisymmetrically"}, {"frequency_cm-1": 731, "symmetry": "B1", "area_percent_of_strongest": null, "kinetic_energy_and_motion": "O 85%; stretches Ge–O antisymmetrically"}, {"frequency_cm-1": 760, "symmetry": "E", "area_percent_of_strongest": null, "kinetic_energy_and_motion": "O 82%, Ge 18%; stretches Ge–O antisymmetrically"}, {"frequency_cm-1": 763, "symmetry": "B2", "area_percent_of_strongest": null, "kinetic_energy_and_motion": "O 85%; stretches Ge–O"}, {"frequency_cm-1": 771, "symmetry": "A1", "area_percent_of_strongest": null, "kinetic_energy_and_motion": "O 91%; stretches Ge–O"}, {"frequency_cm-1": 777, "symmetry": "B2", "area_percent_of_strongest": null, "kinetic_energy_and_motion": "O 90%; stretches Ge–O"}, {"frequency_cm-1": 795, "symmetry": "A1", "area_percent_of_strongest": null, "kinetic_energy_and_motion": "O 87%; stretches Ge–O"}, {"frequency_cm-1": 821, "symmetry": "E", "area_percent_of_strongest": null, "kinetic_energy_and_motion": "O 96%; stretches Ge–O antisymmetrically"}], "optical_modes_by_where_symmetry_allows_them": {"Raman": "10A1 + 7B1", "Raman and infrared": "10B2 + 18E", "neither Raman nor infrared": "6A2"}, "mean_electronic_permittivity_in_PBEsol": null}, "structure": {"cell": {"a": 8.513, "c": 5.418}, "sites": [["Ba", "4e", 0.1664, 0.6664, 0.4922], ["Cu", "2a", 0, 0, 0], ["Ge", "4e", 0.3615, 0.8615, 0.0226], ["O", "2c", 0, 0.5, 0.8497], ["O", "4e", 0.3667, 0.8667, 0.7045], ["O", "8f", 0.0816, 0.1856, 0.8355]], "relaxed_in": "r²SCAN", "starting_structure": "a calculated one from the Materials Project"}, "ground_state": {"method": "r²SCAN", "program": "dft", "energy_above_hull_meV_per_atom": 29, "magnetic_order": "antiferromagnetic"}, "notes_on_the_results": {"notes": ["Those differ slightly, which adds to the error of any difference between the runs, and can by itself fail a check.", "By the unsettled areas, the line of largest area, at 425 cm⁻¹ and of symmetry A1, has an efficiency of 661 × 10⁻⁹ per cm and steradian, and 19% of the area of all the transverse lines. Together, they have 3406 × 10⁻⁹ per cm and steradian.", "In the vibration at 425 cm⁻¹, with the largest move of an atom taken as 0.1 Å, the first-order changes of length include −0.03 to +0.07 Å for Ge–O (1.72 to 1.80 Å long, and changing most at 1.80), −0.07 Å for Cu–O (1.94 Å long) and −0.07 to +0.08 Å for Ba–O (2.67 to 3.08 Å long, and changing most at 2.79).", "For the three strongest lines by the unsettled areas, the sites with at least 15% of the kinetic energy are: O3 (62%), Ge (19%) and O1 (18%) in the A1 line at 425 cm⁻¹; O3 (44%), O2 (32%) and Ge (22%) in the B2 line at 437 cm⁻¹; Cu (80%) in the B2 line at 99 cm⁻¹. An element's sites are numbered in the structure's order.", "The Raman tensors hadn't quite settled with the k-points and the real-space grids. The DFT code bounds their error by 18% of the largest entry, and a strength goes as their square.", "With a least direct gap of only 0.66 eV in PBEsol, the Raman strengths are rough, and in our test a gap of 1.2 eV gave ZnO the wrong strongest line. They grow fast as a gap narrows, so any error in the gap shows in them, and a laser of 2.33 eV that is near the real gap, or above it, gives other strengths, by resonance.", "Polar modes are given at their transverse frequencies, with only the Raman area that is scattered within about 15 cm⁻¹ of those. Their longitudinal and oblique waves scatter at other frequencies, up to 827 cm⁻¹, and are left out of the lines, the total and the shares.", "A separate calculation of its harmonic spectrum, by frozen waves, found no imaginary mode at its own wavevectors.", "The remaining notes are on the crystal's structure and ground state.", "In rougher runs, whose k-points may differ, another magnetic order lies only 2.7 meV per Cu above the one that is given, and has a gap in r²SCAN that is about 0.3 eV narrower.", "Without a U, the gap in r²SCAN of a compound with moments on an open d shell can be several times too narrow."]}, "run_times": {"this_property": ["r²SCAN finite-difference Γ-point phonons with their ground state (24 atoms, 54 k-points, spin-polarised): 32 min on 16 vCPUs (AMD EPYC).", "r²SCAN finite-difference Γ-point phonons with their ground state (24 atoms, 250 k-points, spin-polarised): 37 min on 16 vCPUs (AMD EPYC).", "PBEsol single point, 2 runs (24 atoms, spin-polarised): 21 s (24 k-points) and 34 s (54 k-points) on 4 vCPUs (AMD EPYC).", "PBEsol single point (24 atoms, 90 k-points, spin-polarised): 14 s on 16 vCPUs (AMD EPYC).", "PBEsol DFPT Raman tensors and χ⁽²⁾ with their ground state (24 atoms, 45 k-points, 96-point k-mesh for the field's response in a reduced basis, spin-polarised): 18 min on 16 vCPUs (AMD EPYC).", "PBEsol DFPT permittivity and Born charges with their ground state (24 atoms, 54 k-points, further k-points of its own for the field's response, spin-polarised): 82 s on 16 vCPUs (AMD EPYC).", "PBEsol single point with band energies, 2 runs (24 atoms, 90 k-points, spin-polarised): 20 s (bands at 33 k-points) and 42 s (bands at 70 k-points) on 16 vCPUs (AMD EPYC).", "Together these used 24 vCPU-hours."]}}